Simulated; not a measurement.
{"formula": "Sr6PdSb2", "space_group": "P-62m", "property": "Bader charges", "method": {"name": "r²SCAN+rVV10, with Bader's analysis of the density", "program": "our DFT code", "known_error": "In our tests on over 100 crystals, our DFT code's and VASP's mean charges of an element differed by 0.01 e in the median, and by about 0.3 e at most, in perchlorates, where our DFT code's match a calculation with all the electrons."}, "notes": ["Sites are numbered by element in the order of the structure's list, and are given only where an element's atoms differ by 0.05 e or more.", "A Bader charge is not an oxidation state: in a salt it's usually smaller, and in an alloy it also counts how the atoms share the space.", "Our own script averages the atoms' charges, and gives any maximum of the density on a bond between two like atoms of a non-metal or metalloid to those atoms.", "Electrons between the atoms, as in an electride, count as an atom's unless the density has a maximum there.", "The values leave out spin–orbit coupling."], "caution": "The crystal's structure or ground state is in some doubt; see the notes after the results.", "structure": {"cell": {"a": 8.779, "c": 4.784}, "sites": [["Sr", "3f", 0.4127, 0, 0], ["Sr", "3g", 0.7524, 0, 0.5], ["Pd", "1a", 0, 0, 0], ["Sb", "2d", "1/3", "2/3", 0.5]], "relaxed_in": "r²SCAN+rVV10", "starting_structure": "a calculated one from the Alexandria database"}, "values": {"mean_charges_e": {"Sr": 1.21, "Pd": -2.93, "Sb": -2.18}, "charges_of_unlike_sites_e": {"Sr1": 1.28, "Sr2": 1.15}, "mean_basin_volumes_Å3": {"Sr": 24.2, "Pd": 59.4, "Sb": 57.5}}, "ground_state": {"method": "r²SCAN+rVV10", "program": "our DFT code", "energy_above_hull_meV_per_atom": 79, "magnetic_order": "ferromagnetic", "kind_of_order_is_decided_in_this_method": false}, "notes_on_the_results": {"notes": ["The remaining notes are on the crystal's structure and ground state.", "The magnetic order is undecided, since a rougher run with opposed spins, which are slight within the atomic spheres, ended near or below parallel spins and wasn't followed up. DFT often gives a metal weak moments that the real one lacks, so this one's may not be real."]}, "run_times": {"this_property": ["Our DFT code, r²SCAN+rVV10 single point with Bader charges (9 atoms, 396 k-points, spin-polarised): 76 s on 16 vCPUs (Intel Xeon)."]}}